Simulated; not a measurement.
{"formula": "Li8LuO6", "space_group": "R-3", "property": "band gap", "method": {"name": "HSE06, without phonons or spin–orbit coupling", "program": "dft", "known_error": "In our tests HSE06 and r²SCAN disagreed on which magnets are half-metals, as on Co₂MnSi and Co₂FeSi, and we have no test of one spin's gap against measurement."}, "notes": ["HSE06 exaggerates a metal's splitting of the spins, and can make a half-metal of one that really has no such gap, or no moments.", "The calculation keeps the crystal's symmetry, so it could miss a gap that needs orbitals or charges to order, or atoms to pair.", "The remaining notes are on the crystal's structure and ground state.", "r²SCAN can give a metal moments that are too large, or that the real one lacks, and can choose the wrong order."], "caution": "The crystal's structure or ground state is in some doubt; see the notes after the results.", "values": {"band_gap_eV": 0.0, "gap_of_one_spin_eV": 7.35, "sizes_of_the_largest_moments_within_atomic_spheres_μB": {"O": 0.15}}, "structure": {"cell": {"a": 5.499, "c": 15.654}, "sites": [["Li", "6c", 0, 0, 0.3471], ["Li", "18f", 0.0178, 0.3692, 0.878], ["Lu", "3a", 0, 0, 0], ["O", "18f", 0.0094, 0.3552, 0.7504]], "relaxed_in": "r²SCAN", "starting_structure": "a calculated one from the Open Quantum Materials Database"}, "ground_state": {"method": "r²SCAN", "program": "dft", "energy_above_hull_meV_per_atom": 59, "band_gap_eV": 0.0, "magnetic_order": "ferromagnetic"}, "notes_on_the_results": {"notes": ["It is a half-metal in HSE06: the majority spin has a gap of 7.35 eV, with the Fermi level about 0.3 eV above the gap's lower edge.", "In r²SCAN it isn't a half-metal.", "The remaining notes are on the crystal's structure and ground state.", "The ground state's Fermi level lies about 0.3 eV below a gap of about 6.0 eV, with 1 hole between them for every 15 atoms. The crystal's carriers and moments are those of holes in its anions' p bands. A functional without exact exchange spreads such holes too far, and so can a hybrid on the same symmetric structure. A real crystal would probably trap them, on single anions or in bonds between two, and not be a magnetic metal."]}, "run_times": {"this_property": ["HSE06 single point with band energies (15 atoms, 100 k-points, bands at 7 k-points, spin-polarised): 48 s on 16 vCPUs (AMD EPYC)."]}}